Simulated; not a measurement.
{"formula": "CaFeGe2O6", "space_group": "C2/c", "property": "effective masses", "method": {"name": "r²SCAN+U without spin–orbit coupling or phonons, as the bare bands' conductivity masses, averaged over each edge's carriers at 300 K", "program": "The DFT code and BoltzTraP2 26.3.1"}, "notes": ["A carrier's mass is the harmonic mean over directions.", "The distance to the next band is the least at one k-point, among the states within 0.1 eV of the edge.", "The moments are held in their order, which a real crystal may have lost at 300 K. Another order, even of nearly the same energy, can halve or double a heavy mass.", "Values are capped at 50 mₑ. A heavier mass is only rough, and the interpolation's noise can make it far too light.", "These masses can depend strongly on the U, and with the same U two codes differed by a quarter in one of our tests. Real carriers in such a crystal may hop as small polarons, which are left out.", "The remaining notes are on the crystal's structure and ground state.", "In our tests on oxides, the gap in r²SCAN with a U missed measured ones by 0.5 eV on average, and was about as often too wide as too narrow.", "r²SCAN+U can choose the wrong magnetic order, or give one to a crystal that really has none."], "caution": "Some of these results are doubtful; see the notes after them.", "structure": {"cell": {"a": 10.188, "b": 9.056, "c": 5.434, "beta": 103.83}, "sites": [["Ca", "4e", 0, 0.1948, 0.25], ["Fe", "4e", 0, 0.588, 0.25], ["Ge", "8f", 0.2139, 0.0985, 0.7714], ["O", "8f", 0.1116, 0.4053, 0.142], ["O", "8f", 0.1323, 0.258, 0.652], ["O", "8f", 0.1427, 0.0332, 0.0234]], "relaxed_in": "r²SCAN+U (U = 2.5 eV on Fe)", "starting_structure": "a calculated one from the Materials Project"}, "values": {"electron_mass_mₑ": 0.41, "electron_masses_by_direction_mₑ": {"at 7° from c": 0.38, "at 7° from the normal to the bc plane": 0.42, "along b": 0.44}, "electron_density_of_states_mass_mₑ": 0.41, "effective_density_of_conduction_states_at_300_K_per_cm3": 6.5e+18, "distance_to_the_next_conduction_band_of_its_spin_eV": 1.43, "hole_mass_mₑ": 26, "hole_masses_by_direction_mₑ": {"along c": 8.9, "along b": "over 50", "normal to the bc plane": "over 50"}, "hole_density_of_states_mass_mₑ": 13, "effective_density_of_valence_states_at_300_K_per_cm3": 1.2e+21, "distance_to_the_next_valence_band_of_its_spin_eV": 0.03}, "ground_state": {"method": "r²SCAN+U", "program": "dft", "energy_above_hull_meV_per_atom": 6, "magnetic_order": "antiferromagnetic"}, "notes_on_the_results": {"notes": ["Holes: 8.90 mₑ along c, 530 along b and 700 normal to the bc plane, with a harmonic mean of 25.9. Their density-of-states mass, with all bands and valleys, is 12.9 mₑ. At the edge's own wavevector, the next band of its spin lies 0.22 eV lower. Among the states within 0.1 eV of the edge, that vertical distance falls to about 0.03 eV.", "The magnetic cell is twice as large as the crystal's primitive cell. That folds the bands, so the next band can be the same one, brought from another wavevector."], "on_the_method": {"known_error": "We have no test on magnets or on bands as narrow as its holes', whose masses depend strongly on the functional and the U, and whose real carriers often hop as small polarons."}}, "run_times": {"this_property": ["r²SCAN+U single point with band energies, 6 runs (40 atoms, 80 k-points, spin-polarised): from 86 s (bands at 38 k-points) to 6.2 min (bands at 132 k-points) on 16 vCPUs, summing to 22 min.", "BoltzTraP2, band interpolation and Boltzmann transport (40 atoms, 6 bands, 304 irreducible k-points): 10 s on 4 vCPUs (AMD EPYC).", "Together these used 6.0 vCPU-hours."]}}